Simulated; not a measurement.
{"formula": "Eu2PdSi3", "space_group": "P6/mmm", "property": "magnetic ordering temperature, exchange couplings and magnons", "method": {"name": "r²SCAN+U (U = 5.4 eV on Eu) linear response, with a classical Monte Carlo", "program": "The DFT code and UppASD 6.0.2"}, "notes": ["These values belong to the calculated collinear order, which may well not be the real one, and another order would have others.", "The spins are turned slightly, with all the electrons free to relax, and the energy is mapped on E = −Σ J e·e over pairs of unit vectors, so a positive J favours parallel spins.", "The model leaves out anisotropy, which can hold a collinear order against a small gain.", "The Curie–Weiss temperature is much rougher than an ordering temperature, and can have the wrong sign where couplings compete.", "A coupling's neighbours are the number of such pairs that an atom of its first site has, on average.", "An element's sites are numbered as they come in the structure.", "The remaining notes are on the crystal's structure and ground state.", "r²SCAN puts Eu's filled 4f levels too high, which narrows the gap of a compound of divalent Eu or closes it, and its volume can be 5% too small.", "r²SCAN can choose the wrong magnetic order in a metal."], "caution": "Some of these results are doubtful; see the notes after them.", "values": {"curie_temperature_K": null, "mean_field_temperature_K": null, "curie_weiss_temperature_K": -41, "model_keeps_the_order": false, "magnon_bandwidth_meV": null, "mean_spins_with_what_they_induce_μB": {"Eu1": 7.03, "Eu2": 7.06}, "chief_couplings": [{"pair": "Eu1–Eu2", "distance_Å": 4.14, "neighbours": 6, "spins": "opposed", "J_meV": -0.8}, {"pair": "Eu1–Eu2", "distance_Å": 5.99, "neighbours": 12, "spins": "opposed", "J_meV": -0.99}, {"pair": "Eu2–Eu2", "distance_Å": 4.14, "neighbours": 4, "spins": "parallel", "J_meV": -0.4}, {"pair": "Eu2–Eu2", "distance_Å": 4.32, "neighbours": 2, "spins": "parallel", "J_meV": -1.3}, {"pair": "Eu2–Eu2", "distance_Å": 5.99, "neighbours": 8, "spins": "parallel", "J_meV": 0.43}, {"pair": "Eu1–Eu1", "distance_Å": 4.32, "neighbours": 2, "spins": "parallel", "J_meV": -3.24}, {"pair": "Eu1–Eu1", "distance_Å": 8.64, "neighbours": 2, "spins": "parallel", "J_meV": 0.73}]}, "structure": {"cell": {"a": 8.283, "c": 4.321}, "sites": [["Eu", "1a", 0, 0, 0], ["Eu", "3f", 0.5, 0, 0], ["Pd", "2d", "1/3", "2/3", 0.5], ["Si", "6m", 0.1647, 0.3294, 0.5]], "relaxed_in": "r²SCAN", "starting_structure": "a measured one from the Crystallography Open Database"}, "ground_state": {"method": "r²SCAN", "program": "dft", "energy_above_hull_meV_per_atom": 0, "magnetic_order": "ferrimagnetic"}, "notes_on_the_results": {"notes": ["Europium's couplings are weak, so they can be sensitive to the PAW data, to the U, and to the orbitals on which that acts, which here are orthogonalised pseudo-atomic ones.", "In this calculation it is a metal.", "All of one atom's couplings add up to: Eu1 +14.2, Eu2 +5.83 meV. In such a sum each counts as positive where it favours this order. The model fades them out between 12 and 24 Å, and each sum is of the faded ones, though the chief couplings are given whole. Couplings that aren't listed change these sums markedly. In the model, parallel spins lie 9.3 meV per spin above this order, with the structure held.", "Cooled in UppASD, the model ends in a spiral or canted state, 0.54 meV per spin below this order. That gain is 12.0% of the cooled state's energy. In that state the Eu2–Eu2 pairs at 4.32 Å that are parallel in this order have a mean cosine of −1.00, and the Eu1–Eu2 pairs at 5.99 Å that are opposed in this order have a mean cosine of −0.21.", "In a classical Monte Carlo (UppASD) the cooled state orders at 21 K, against 40 K in mean field. Since that state isn't the collinear order that was calculated, neither of its temperatures is given as a value. Couplings from small turns may not hold so far from the calculated order, so they suggest only that turning some spins would lower it. In a ferrimagnet the Curie–Weiss temperature describes only the susceptibility far above the transition, and says little about the transition itself.", "The response is on a k-mesh of 432 points, with a smearing of 0.1 eV.", "A metal's distant couplings converge slowly. In our test on 142 metals of up to 16 atoms, by the force theorem, a k-mesh 1.5 times as fine, with the couplings faded out by 36 Å, changed the mean-field temperature by a median 1%. It changed those stiffnesses and magnon speeds that we would give as values by a median 3%, and one in ten by over 14%, and it reversed the order's stability against small turns in 9 of the metals.", "The remaining notes are on the crystal's structure and ground state.", "Learned potentials relaxed some other structures of this formula and put them higher, and DFT didn't calculate them, so one may still be lower."]}, "run_times": {"this_property": ["r²SCAN+U single point (12 atoms, 112 k-points, spin-polarised, light settings): 18 s on 4 vCPUs (AMD EPYC).", "r²SCAN+U single point with exchange couplings (12 atoms, 432 k-points, spin-polarised): 14 min on 16 vCPUs (Intel Xeon).", "UppASD, classical Heisenberg Monte Carlo temperature scan with the model's ground state (4 spins and 1,820 couplings per cell, supercells of some thousands of spins): 8.8 min on 2 vCPUs (AMD EPYC).", "Together these used 4.0 vCPU-hours."]}}